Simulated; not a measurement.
{"formula": "ZnCoFe4O8", "space_group": "F-43m", "property": "lattice thermal conductivity", "of": {"temperature_K": 600}, "method": {"name": "the phonons' Boltzmann equation with three-phonon, four-phonon and isotope scattering but none by spins, and wave-like tunnelling between branches, on forces from r²SCAN+U", "program": "The DFT code, phono3py 4.13 and FourPhonon 1.3, with our own scripts for the force constants", "known_error": "In our test of r²SCAN near 300 K on 44 crystals that are bonded in three dimensions, it lay typically 13% above single crystals' measured values and 50% above polycrystals', and one in ten was off by a factor of 2. None of those was a metal or a magnet, or held hydrogen."}, "notes": ["The crystal is taken as perfectly ordered, and any mixing of its elements on one kind of site, as in a solid solution, would usually lower the conductivity, and greatly if their masses differ widely.", "The conductivity is a mean over directions, for the perfect lattice as it is at 0 K, whether or not that survives to this temperature.", "The force constants were fitted to the forces in 56 randomly displaced supercells, with Born charges found by perturbation theory with PBEsol+U, on the crystal as relaxed in that, with a U of 3.32 eV on Co and 3.5 eV on Fe.", "The forces are those of the ferrimagnetic state that was calculated, at 0 K. Heat that the spins carry is left out, and so is their scattering of phonons. That scattering would lower the lattice's part, above all where the spins are disordered. In our test at 300 K, MnF₂, MnO and MnTe, and NiO and Fe₂O₃ with a U, came out at 0.7 to 1.4 times their measured conductivities, but Cr₂O₃ at 3.4 times.", "The strongest bonds set the cubic forces' share, which says little of a loosely held atom.", "The carriers' medians are weighted by the heat that each mode carries, and that of the free path needn't be the product of the other two. These medians follow whichever modes still carry the heat, so more scattering can raise them.", "Branches are counted from the lowest at each wavevector.", "The phonons' mesh has 729 wavevectors, and a listed mode's share of the heat is that of all its equivalent wavevectors together. The modes nearest Γ also stand for the longer waves that the mesh misses, so their shares, and those of the lowest frequencies, depend on the mesh.", "Tunnelling between branches is in the conductivity, and is left out of the shares of the heat and of the medians.", "An element's sites are numbered in the order in which the structure lists them.", "The heat capacity and the diffusivity too are the vibrations' alone.", "Wavevectors q are in the reciprocal axes of the conventional cell.", "The remaining notes are on the crystal's structure and ground state.", "In our tests on oxides, the gap in r²SCAN with a U missed measured ones by 0.5 eV on average, and was about as often too wide as too narrow.", "r²SCAN+U can choose the wrong magnetic order, or give one to a crystal that really has none."], "caution": "The crystal's structure or ground state is in some doubt; see the notes after the results.", "values": {"conductivity_W_per_m_K": 9.4, "isotopically_pure_conductivity_W_per_m_K": 9.4, "conductivity_in_100_nm_grains_W_per_m_K": 5.4, "frequency_below_which_heat_is_carried_in_100_nm_grains_cm-1": {"50%": 89, "90%": 241}, "percent_of_heat_by_the_lowest_three_branches_in_100_nm_grains": 78, "lattice_thermal_diffusivity_mm2_per_s": 2.6, "isochoric_heat_capacity_MJ_per_m3_K": 3.58, "heat_carriers": {"median_free_path_nm": 74, "median_speed_km_per_s": 3.6, "median_lifetime_ps": 19, "percent_of_heat_capacity_that_carries_half_the_heat": 0.44}, "frequency_below_which_heat_is_carried_cm-1": {"50%": 60, "90%": 155}, "percent_of_heat_by_frequency_cm-1": {"0 to 50": 20, "50 to 75": 39, "75 to 100": 17, "100 to 125": 10, "125 to 150": 2, "150 to 175": 1, "175 to 200": 1, "200 to 225": 1, "225 to 250": 2, "over 250": 5}, "percent_of_heat_by_branch": {"1": 27, "2": 35, "3": 26, "4": 1, "5": 1, "6": 1, "7 to 42": 10}, "modes_that_carry_the_most_heat": [{"branch": 3, "at": "q = (1/9, 1/9, 1/9)", "equivalent_wavevectors": 8, "frequency_cm-1": 58, "speed_km_per_s": 7.5, "lifetime_ps": 35, "percent_of_heat": 12.2}, {"branch": 1, "at": "q = (1/9, 1/9, 1/9)", "equivalent_wavevectors": 8, "frequency_cm-1": 26, "speed_km_per_s": 3.4, "lifetime_ps": 65, "percent_of_heat": 4.8}, {"branch": 2, "at": "q = (1/9, 1/9, 1/9)", "equivalent_wavevectors": 8, "frequency_cm-1": 26, "speed_km_per_s": 3.4, "lifetime_ps": 65, "percent_of_heat": 4.8}, {"branch": 2, "at": "q = (2/9, 2/9, 0)", "equivalent_wavevectors": 12, "frequency_cm-1": 52, "speed_km_per_s": 4.1, "lifetime_ps": 39, "percent_of_heat": 4.8}, {"branch": 2, "at": "q = (2/9, 0, 0)", "equivalent_wavevectors": 6, "frequency_cm-1": 36, "speed_km_per_s": 4.0, "lifetime_ps": 62, "percent_of_heat": 4.5}, {"branch": 1, "at": "q = (2/9, 0, 0)", "equivalent_wavevectors": 6, "frequency_cm-1": 36, "speed_km_per_s": 4.0, "lifetime_ps": 62, "percent_of_heat": 4.5}, {"branch": 2, "at": "q = (1/3, 1/9, 1/9)", "equivalent_wavevectors": 24, "frequency_cm-1": 56, "speed_km_per_s": 3.6, "lifetime_ps": 26, "percent_of_heat": 4.4}, {"branch": 3, "at": "q = (2/9, 0, 0)", "equivalent_wavevectors": 6, "frequency_cm-1": 60, "speed_km_per_s": 6.8, "lifetime_ps": 20, "percent_of_heat": 4.2}], "heat_capacity_weighted_anharmonic_linewidth_percent_of_frequency": 4.0, "cubic_forces_at_classical_thermal_displacements_percent_of_harmonic": 24, "four_phonon_percent_of_heat_carrying_phonons_scattering": 10, "tunnelling_percent_of_conductivity": 7}, "structure": {"cell": {"a": 8.453}, "sites": [["Zn", "4a", 0, 0, 0], ["Co", "4c", 0.25, 0.25, 0.25], ["Fe", "16e", 0.6248, 0.6248, 0.6248], ["O", "16e", 0.3848, 0.3848, 0.3848], ["O", "16e", 0.8652, 0.8652, 0.8652]], "relaxed_in": "r²SCAN+U (U = 2.3 eV on Co and 2.5 eV on Fe)", "starting_structure": "a calculated one from the Materials Project"}, "ground_state": {"method": "r²SCAN+U", "program": "dft", "energy_above_hull_meV_per_atom": 6, "magnetic_order": "ferrimagnetic"}, "notes_on_the_results": {"notes": ["The conductivity would be 11% higher without four-phonon scattering, and unchanged in the relaxation-time approximation.", "Our own correction for the longest sound waves, which phono3py's mesh samples poorly, gives 16% of the conductivity.", "The grains' walls are taken to scatter every phonon. The conductivity in grains includes 0.63 W/(m K) of tunnelling, which was calculated again with the walls' scattering added to the modes' widths.", "Tunnelling isn't calculated again for the mean values without four-phonon scattering and with one isotope of each element, but is held at 0.67 W/(m K).", "By the fitted force constants, the lowest optical mode at Γ is 127 cm⁻¹, with 91% of its kinetic energy on Fe; and the lowest mode of the waves that double the cell, at L, is 92 cm⁻¹, moving the atoms mostly across the wavevector, with 58% of its kinetic energy on Fe, 22% on O (11% on O2 and 11% on O1) and 12% on Zn. A mode can be low because its atoms are heavy, so these shares needn't show which atom is held most loosely.", "A separate calculation of its harmonic spectrum, by frozen waves, found no imaginary mode at its own wavevectors.", "The remaining notes are on the crystal's structure and ground state.", "Learned potentials relaxed some other structures of this formula and put them higher, and DFT didn't calculate them, so one may still be lower."]}, "run_times": {"this_property": ["Drawing of randomly displaced supercells: 1 s on 4 vCPUs (AMD EPYC).", "r²SCAN+U single point, 60 runs (spin-polarised): from 18 s (42 atoms, 12 k-points) to 62 s (70 atoms, 12 k-points) on 16 vCPUs, summing to 36 min.", "PBEsol+U single point, 6 runs (14 atoms, spin-polarised): from 7 s (4×4×4 k-mesh, light settings) to 24 s (8×8×8 k-mesh) on 4 vCPUs (AMD EPYC), summing to 68 s.", "PBEsol+U search for the lowest filling of the orbitals, 2 runs (14 atoms, 16 k-points, spin-polarised, light settings): 5 to 21 s each on 4 vCPUs (AMD EPYC).", "PBEsol+U relaxation (14 atoms, 5×5×5 k-mesh, spin-polarised, 5 steps): 19 s on 4 vCPUs (AMD EPYC).", "PBEsol+U single point with band energies, 2 runs (14 atoms, 7×7×7 k-mesh, spin-polarised): 19 s (bands at 2 k-points) and 28 s (bands at 47 k-points) on 4 vCPUs (AMD EPYC).", "PBEsol+U DFPT permittivity and Born charges with their ground state (14 atoms, 6×6×6 k-mesh, further k-points of its own for the field's response, spin-polarised): 28 s on 16 vCPUs (AMD EPYC).", "phono3py and FourPhonon, phonon Boltzmann transport with three-phonon scattering and randomly sampled four-phonon processes, after a fit of force constants to given forces (14 atoms, 729 three-phonon q-points): 98 s on 16 vCPUs (AMD EPYC).", "Together these used 10 vCPU-hours."]}}